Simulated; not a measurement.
{"series": "A molecule breaks one of a surface atom's bonds (the etchant: I₂; the proton's relay: none; the surface: Si(110), with one H on each top Si atom; the site: 1; the atom's end groups at first: I; the kind of bond: one to the solid; the earlier steps' gas: HI)", "what_changes": "the number of earlier steps on that atom, and where an atom has unlike bonds the one that breaks", "about": "These values are gathered from the members' own records, and the series may have further members that aren't given here. A pair of members is compared in the methods that have both. The methods disagree on it if two put it in opposite orders, each by more than any stated margin, and it's otherwise too close to tell if one is within that margin. Signs are counted likewise. A percentage is null where the mean size is within the margin. Agreement between methods doesn't show that they're right.", "quantities": [{"quantity": "the reaction energy, in eV", "methods_and_checks": [{"for": ["0, (*Si)(*SiH)₂SiI, bond to *Si (a back bond)", "1, (*Si)(*SiH)SiI₂, bond to *SiH (a chain bond)"], "about": "Plane-wave PAW DFT on slabs in VASP 6.6.1, with no zero-point terms. A learned potential proposed the structures, r²SCAN+rVV10 converged them, and any other method is a single point on those. Where 17 saddles from the same search were set against experiments, mostly for small molecules on silicon and metals, r²SCAN+rVV10's energy from the gas was off by 0.38 eV on average (70% of their mean size), and too low in 16. Against seven measured activation energies of eliminations from silanes, halodisilanes and germanes in the gas, r²SCAN+rVV10 with zero-point terms was off by 0.18 eV on average (8%), and missed our mark on the changes between like reactions (0.28 eV off, or about 100% of their mean size). On those molecules ωB97M-V (7%) and CCSD(T) (5%) met our marks. The highest step of one atom's removal didn't predict the measured activation energies of eight whole etches of Si and SiO₂, and missed our mark. Three of those, all by halogens or their atoms, had a stage for which no path to a stable product was found, and the other five were off by 0.8 eV on average (about 80%). These checks, and any counts of repeated searches, are from calculations in our DFT code, another code. The quickest 26 of 28 steps that were searched afresh in both codes had the same sort of outcome, though in one a search found only a part of the path. Their r²SCAN+rVV10 barriers and other energies differed by a mean 0.018 eV (under 2%), and by at most 0.05 eV but for two reaction energies (0.13 and 0.28 eV), whose searches probably found different products. The other 2 weren't compared. RPBE has no dispersion term, so can put a state that dispersion binds, as it does a large adsorbed molecule, far too high. The methods' agreement is therefore also counted without it."}, {"for": ["0, (*Si)(*SiH)₂SiI, bond to *SiH (a chain bond)"], "about": "Plane-wave PAW DFT on slabs in VASP 6.6.1, with no zero-point terms. A learned potential proposed the structures, r²SCAN+rVV10 converged them, and any other method is a single point on those. Where 17 saddles from the same search were set against experiments, mostly for small molecules on silicon and metals, r²SCAN+rVV10's energy from the gas was off by 0.38 eV on average (70% of their mean size), and too low in 16. Against seven measured activation energies of eliminations from silanes, halodisilanes and germanes in the gas, r²SCAN+rVV10 with zero-point terms was off by 0.18 eV on average (8%), and missed our mark on the changes between like reactions (0.28 eV off, or about 100% of their mean size). On those molecules ωB97M-V (7%) and CCSD(T) (5%) met our marks. The highest step of one atom's removal didn't predict the measured activation energies of eight whole etches of Si and SiO₂, and missed our mark. Three of those, all by halogens or their atoms, had a stage for which no path to a stable product was found, and the other five were off by 0.8 eV on average (about 80%). These checks, and any counts of repeated searches, are from calculations in our DFT code, another code. The quickest 26 of 28 steps that were searched afresh in both codes had the same sort of outcome, though in one a search found only a part of the path. Their r²SCAN+rVV10 barriers and other energies differed by a mean 0.018 eV (under 2%), and by at most 0.05 eV but for two reaction energies (0.13 and 0.28 eV), whose searches probably found different products. The other 2 weren't compared. RPBE has no dispersion term, so can put a state that dispersion binds, as it does a large adsorbed molecule, far too high. The methods' agreement is therefore also counted without it. A value “on a cluster” is a hybrid's on the slab, corrected to the named method on a cluster that is cut from it, and so isn't independent of that hybrid's."}], "members": [{"member": "0, (*Si)(*SiH)₂SiI, bond to *Si (a back bond)", "note": "Its own record lists a doubt. A search for the etchant's first reaction there has a record of its own. It's to the lowest product found. In the lowest product one of the etchant's atoms bridges two others.", "r²SCAN+rVV10": 0.16, "HSE06-D3(BJ)": -0.09, "rev-vdW-DF2": 0.02, "RPBE": 0.95}, {"member": "0, (*Si)(*SiH)₂SiI, bond to *SiH (a chain bond)", "note": "Its own record lists a doubt. It's to the lowest product found. The path's own is +1.49 eV in r²SCAN+rVV10.", "r²SCAN+rVV10": 0.84, "HSE06-D3(BJ)": 0.48, "rev-vdW-DF2": 0.71, "RPBE": 1.87}, {"member": "1, (*Si)(*SiH)SiI₂, bond to *SiH (a chain bond)", "note": "Other bonds changed too, so its value isn't this step's. A search for the etchant's first reaction there has a record of its own. Earlier steps pressed their atoms into a tight place, and the value includes the relief of any strain there."}], "agreement": {"margin": 0.03, "all methods but RPBE": {"on_each_member's_sign": {"agree": 1, "disagree": 1}, "on_each_pair's_order": {"agree": 1, "disagree": 0}}, "all methods": {"on_each_member's_sign": {"agree": 1, "disagree": 1}, "on_each_pair's_order": {"agree": 1, "disagree": 0}}, "HSE06-D3(BJ) against r²SCAN+rVV10": {"on_each_member's_sign": {"agree": 1, "disagree": 1}, "on_each_pair's_order": {"agree": 1, "disagree": 0}, "mean_difference": -0.305, "mean_absolute_difference_as_percent_of_the_mean_size": 61.0, "mean_absolute_difference_in_changes_between_members_as_percent_of_their_mean_size": 16.2}, "rev-vdW-DF2 against r²SCAN+rVV10": {"on_each_member's_sign": {"agree": 1, "disagree": 0, "too_close_to_tell": 1}, "on_each_pair's_order": {"agree": 1, "disagree": 0}, "mean_difference": -0.135, "mean_absolute_difference_as_percent_of_the_mean_size": 27.0, "mean_absolute_difference_in_changes_between_members_as_percent_of_their_mean_size": 1.5}, "RPBE against r²SCAN+rVV10": {"on_each_member's_sign": {"agree": 2, "disagree": 0}, "on_each_pair's_order": {"agree": 1, "disagree": 0}, "mean_difference": 0.91, "mean_absolute_difference_as_percent_of_the_mean_size": 182.0, "mean_absolute_difference_in_changes_between_members_as_percent_of_their_mean_size": 35.3}}}]}